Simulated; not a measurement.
{"formula": "Sc3Ni8Zn", "space_group": "R3m", "property": "optical response and colour of a metal", "method": {"name": "r²SCAN", "program": "dft", "known_error": "In our tests on 21 metals, its reflectance near 633 nm missed the measured one by 4 percentage points in the median, but by 19 to 28 in copper, TiN and AuAl₂, and in an earlier test by 38 in VN."}, "notes": ["The spectrum is that of independent particles, without local fields or spin–orbit coupling. The free electrons' damping isn't calculated, but taken as 0.1 eV. The transitions between bands are smeared by 0.1 eV, and their lifetimes, which would smooth peaks and dips, are left out.", "A reflectance is a flat surface's at normal incidence, and the colour is that of its mirror reflection in daylight. They and ε are means over polarisations. The film is free-standing and has that mean ε, and the sunlight is AM1.5G. The sphere is far smaller than the wavelength, and a value for a range is a mean over photon energy.", "The lowest plasmon is taken as the first energy at which ε₁ rises through zero with an ε₂ under 2, or under 5 if that zero is sharp. The strongest peak of energy loss can lie far higher. Over 8 eV ε₁ often grazes zero, so the plasmon can be many eV wide, and another zero could have counted. Its energy hasn't been tested against measurement."], "values": {"unscreened_plasma_energy_of_free_electrons_eV": 3.17, "polarisation_of_plasmon_and_onset": "none, as they are those of the mean ε", "lowest_plasmon_eV": 11.78, "interband_onset_eV": null, "reflectance_percent": {"450 nm": 54, "550 nm": 58, "633 nm": 66, "650 nm": 68}, "permittivity_at_633_nm": {"ε1": -11, "ε2": 20}, "interband_ε2": {"0.5 eV": 90, "0.75 eV": 66, "1 eV": 40, "1.25 eV": 42, "1.5 eV": 37, "2 eV": 18, "3 eV": 12, "5 eV": 8.6}, "plasmonic_quality_−ε1/ε2_at_633_nm": 0.57, "colour_CIELAB": {"L*": 81, "a*": 4, "b*": 5, "C*": 6}, "sunlight_absorbed_by_an_opaque_piece_percent": 36, "daylight_through_a_10_nm_film_percent": 25, "width_of_hyperbolic_range_eV": 0.0, "absorption_of_a_small_sphere_in_water_um2_per_um3": {"400 to 700 nm": 17, "700 to 1350 nm": 3.8}, "mean_interband_ε2_from_800_to_2500_nm": 53}, "structure": {"cell": {"a": 4.784, "c": 23.52}, "sites": [["Sc", "3a", 0, 0, 0], ["Sc", "3a", 0, 0, 0.1286], ["Sc", "3a", 0, 0, 0.5124], ["Ni", "3a", 0, 0, 0.3174], ["Ni", "3a", 0, 0, 0.8175], ["Ni", "9b", 0.1673, 0.8327, 0.4007], ["Ni", "9b", 0.1679, 0.8321, 0.9012], ["Zn", "3a", 0, 0, 0.6333]], "relaxed_in": "r²SCAN", "starting_structure": "a calculated one from the Alexandria database"}, "ground_state": {"method": "r²SCAN", "program": "dft", "energy_above_hull_meV_per_atom": 0, "magnetic_order": "none"}, "notes_on_the_results": {"notes": ["The free electrons' plasma energy is 3.17 eV (3.2 across c and 3.1 along c). With the transitions between bands, the lowest plasmon lies at 11.78 eV, where the mean ε₁ rises through zero and ε₂, with the free electrons' part, is 1.5.", "The mean ε₂ of the transitions between bands is already over 1 at 0.3 eV, the lowest energy that is looked at, so no onset is given. A clear window, in which it stays under 1 just above the plasmon, is looked for only where the plasmon lies under 5 eV.", "At 633 nm, depending on the polarisation, it reflects 66% across c and 68% along c, a contrast of 2 points.", "The absorption of a small sphere of it in water has no strong, clear peak between 0.5 and 5 eV, but rises to 62 μm² per μm³ by 5 eV. The sphere's plasmon needs ε₁ near −3.5 and a small ε₂.", "From 1.13 eV to 1.22 eV, ε₁ is negative for one polarisation and positive for another. But to count as hyperbolic it has to be larger in size than ε₂ in both, and no such range is 0.05 eV wide. Within that stretch it comes nearest at 1.16 eV, where ε is 0.58 + 41i across c and −1.5 + 39i along c."]}, "run_times": {"this_property": ["r²SCAN single point with independent-particle optics (12 atoms, 500 k-points, 201 bands, k·p interpolation between the k-points): 3.5 min on 4 vCPUs (AMD EPYC)."]}}